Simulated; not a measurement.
{"formula": "Sc2IrAl3", "space_group": "P6_3/mmc", "property": "Mössbauer parameters", "of": {"nucleus": "193Ir"}, "method": {"name": "r²SCAN", "program": "dft", "known_error": "These runs use the DFT code's usual PAW data, as the ground state did."}, "notes": ["The hyperfine field rests on the calculated magnetic order, leaves out its orbital and dipolar parts, which can be as large, and isn't given as a value. It has hardly been tested at this nucleus, and may be several times off.", "Spin–orbit coupling is left out, which can move the gradients at and beside Ir. In our tests it moved some heavy elements' by next to nothing, and Bi's in Bi₂Se₃ by over half.", "The gradients are those of the magnetic state, whose order, uneven filling of the orbitals or slight distortion can give a site a gradient or an asymmetry that the structure's symmetry forbids."], "caution": "The crystal's structure or ground state is in some doubt; see the notes after the results.", "structure": {"cell": {"a": 5.286, "c": 8.45}, "sites": [["Sc", "4f", "1/3", "2/3", 0.0564], ["Ir", "2a", 0, 0, 0], ["Al", "6h", 0.8339, 0.6678, 0.25]], "relaxed_in": "r²SCAN", "starting_structure": "a calculated one from the Open Quantum Materials Database"}, "values": {"sites": {"Ir": {"isomer_shift_mm_per_s": 0.51, "quadrupole_splitting_mm_per_s": 0.48, "Vzz_1e21_V_per_m2": 3.13, "asymmetry": 0, "Vzz_axis": "along c", "contact_hyperfine_field_T": null}}}, "ground_state": {"method": "r²SCAN", "program": "dft", "energy_above_hull_meV_per_atom": 0, "magnetic_order": "ferromagnetic", "kind_of_order_is_decided_in_this_method": false}, "notes_on_the_results": {"notes": ["The parameters are for atoms at rest. Velocities are for the γ ray of 73 keV. The splitting has the sign of eQVzz, for the ground level's tabulated quadrupole moment Q of +751 mb (Stone, IAEA, INDC(NDS)-0833, 2021).", "At Ir the calculation gives a contact hyperfine field of +2.0 T, counted as positive along the crystal's net spin moment.", "By Löwdin's projections in the DFT code, Ir's d orbitals hold 8.12 electrons, and dxy + dx²−y² − (dxz + dyz)/2 − dz² is +0.04, with z along the axis of Vzz. These counts move charge from anions to cations, so they compare only between sites with like neighbours, and to about 0.03 electron. A positive imbalance makes Vzz more positive, but uneven p orbitals, which aren't counted, often outweigh it.", "The isomer shift is against Ir metal, from the density at the nucleus by a straight line that is fitted to the measured shifts of 7 sites. So few sites make the known error itself unsure, and five of them are complex ions, which we calculated in salts of our own choice.", "The remaining notes are on the crystal's structure and ground state.", "The magnetic order is undecided, since the lowest states are too close to rank with confidence. DFT often gives a metal weak moments that the real one lacks, so this one's may not be real."]}, "run_times": {"this_property": ["r²SCAN single point with electric field gradients (12 atoms, 1,152 k-points, spin-polarised): 2.6 min on 4 vCPUs (Intel Xeon).", "r²SCAN single point with electric field gradients on a coarser k-mesh as a check (12 atoms, 600 k-points, spin-polarised): 88 s on 4 vCPUs (Intel Xeon).", "r²SCAN single point (12 atoms, 600 k-points, spin-polarised): 20 s on 16 vCPUs (AMD EPYC).", "Together these used 22 vCPU-minutes."]}}